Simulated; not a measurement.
{"formula": "K5AuP2", "space_group": "P6_3/mmc", "property": "refractive index and optical absorption", "method": {"name": "r²SCAN+rVV10 by independent particles, moved to HSE06's gap, without excitons, local fields, phonons or spin–orbit coupling", "program": "dft", "known_error": "In our tests on 54 crystals with direct gaps over 1.2 eV, it missed the refractive index measured below the gap by 3% on average, while Abbe numbers were about a quarter too high, and absorption near the edge was often only half the measured."}, "notes": ["If p, d or f levels of Au form a band edge, spin–orbit coupling mixes them, which can brighten a weak or forbidden transition, though not one that parity forbids.", "The onsets share the error of HSE06's gap. In our tests on 150 semiconductors to which it gave 1 to 4 eV, HSE06 missed the measured gap by 0.3 eV on average, and was up to about 1 eV too narrow in ionic ones."], "caution": "Some of these results are doubtful; see the notes after them.", "structure": {"cell": {"a": 5.597, "c": 18.645}, "sites": [["K", "2c", "1/3", "2/3", 0.25], ["K", "4e", 0, 0, 0.1466], ["K", "4f", "1/3", "2/3", 0.049], ["Au", "2d", "1/3", "2/3", 0.75], ["P", "4f", "1/3", "2/3", 0.6221]], "relaxed_in": "r²SCAN+rVV10", "starting_structure": "a measured one from the Crystallography Open Database"}, "values": {"refractive_index_at_long_wavelengths": 2.41, "electronic_permittivity": 5.79, "refractive_index_at_589_nm": 3.13, "refractive_index_at_589_nm_by_polarisation": {"across c": 2.51, "along c": 4.11}, "birefringence_at_long_wavelengths": 0.653, "birefringence_at_589_nm": 1.604, "abbe_number": null, "onset_of_direct_absorption_at_1_per_μm_eV": 1.7, "onset_above_band_gap_eV": 0.47, "onset_of_direct_absorption_at_10_per_μm_eV": 2.27, "direct_absorption_at_589_nm_per_μm": 3.8, "efficiency_of_an_ideal_solar_cell_0.5_μm_thick_by_direct_absorption_percent": 21.4}, "ground_state": {"method": "r²SCAN+rVV10", "program": "dft", "energy_above_hull_meV_per_atom": 0, "magnetic_order": "none"}, "notes_on_the_results": {"notes": ["Every transition is moved up by 0.38 eV, which makes the least direct gap 1.29 eV, as in HSE06. The band gap in HSE06 is 1.23 eV, and without phonons nothing is absorbed between the two.", "The transition across r²SCAN+rVV10's least direct gap, at Γ, is forbidden or nearly so: its Kane energy 2|p|²/m is under 0.01 eV. The first transition at that point whose mean Kane energy is 1 eV or more lies 1.00 eV higher.", "Direct absorption that is under 1 per μm, but can still matter in a thick piece, begins at the least direct gap of 1.29 eV.", "The polarisations' onsets lie close together: their spread, from where one reaches 1 per μm to where all do, is 0.04 eV.", "Up to 8 eV, the mean ε₂, smoothed, has peaks of 7.5 at 2.7 eV, 6.6 at 4.6 eV and 4.4 at 5.8 eV.", "Light of 589 nm lies above the direct gap, so the index there is the real part of a complex one, which we haven't tested and which can change fast with the wavelength. The mean index doesn't rise from 656 nm to 486, where it is 2.90 and 2.86, so it has no Abbe number.", "Sunlight (AM1.5G) offers 38.6 mA/cm² above the band gap of 1.23 eV, of which a film 500 nm thick on a mirror, with no reflection at its front, absorbs 25.2 by direct transitions. With only the radiative loss of a perfect absorber with that gap, a film's efficiency would be 21.4%.", "Spin–orbit coupling, which is left out, narrows the least direct gap by 0.06 eV, and may move the onsets by as much.", "The remaining notes are on the crystal's structure and ground state.", "At its size, the gap in r²SCAN+rVV10 is typically 20 to 40% too narrow, by our tests, and can be under half the real one."]}, "run_times": {"this_property": ["HSE06 single point with band energies (16 atoms, 50 k-points, bands at 4 k-points): 31 s on 32 vCPUs (AMD EPYC).", "r²SCAN+rVV10 single point with independent-particle optics, 2 runs (16 atoms, 98 k-points): 51 s (1 k-point for the optics, 26 empty bands) and 12 min (88 empty bands) on 4 vCPUs (AMD EPYC).", "Together these used 67 vCPU-minutes."]}}